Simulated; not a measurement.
{"formula": "Zn5In2S8", "space_group": "I-4m2", "property": "relaxed structure and formation energy", "method": {"name": "r²SCAN", "program": "dft", "known_error": "On compounds other than oxides and halides in our tests, it missed measured formation enthalpies by 0.06 eV per atom and volumes by 1.6% on average. Its competing phases and elements may have used one too. Put on one zero, their energies agreed within 0.13 meV per atom in nine of ten, but about one magnetic run in fifty ended in another state."}, "notes": ["A learned potential took the relaxation's first steps, and DFT finished it. No distortion of lower symmetry was looked for, except any that an order of spins or orbitals brings, so the crystal may be unstable against one.", "The hull is built from a list of measured and predicted phases of these elements, in the same method. Most of those were relaxed by a learned potential and then loosely by DFT, which in a few left the potential's cell as it was.", "A label such as Zn1 counts that element's sites, in the structure's order.", "The formation energy is relative to hcp Zn, tetragonal In and orthorhombic S₈.", "Our list of phases has no other structure of this formula, so none was compared.", "The gap in r²SCAN is typically 20 to 30% too narrow, by our tests."], "structure": {"cell": {"a": 7.689, "c": 10.97}, "sites": [["Zn", "2a", 0, 0, 0], ["Zn", "8h", 0.2386, 0.7386, 0.25], ["In", "4f", 0, 0.5, 0.0112], ["S", "8i", 0.2282, 0, 0.6255], ["S", "8i", 0.2428, 0, 0.1299]], "relaxed_in": "r²SCAN", "before_relaxation": {"source": "a calculated one, made by putting other elements into a structure from the Materials Project or the Crystallography Open Database and relaxing it with the learned potential PET-OMat", "space_group": "I-4m2", "cell": {"a": 7.809, "c": 10.963}, "sites": [["Zn", "2a", 0, 0, 0], ["Zn", "8h", 0.2377, 0.7377, 0.25], ["In", "4f", 0, 0.5, 0.011], ["S", "8i", 0.2288, 0, 0.6244], ["S", "8i", 0.2425, 0, 0.1302]]}}, "values": {"formation_energy_eV_per_atom": -0.883, "energy_above_hull_meV_per_atom": 27, "cohesive_energy_eV_per_atom": 3.27, "band_gap_eV": 2.01, "gap_is_direct": true, "least_direct_gap_eV": 2.01, "density_g_per_cm3": 4.16, "volume_Å3_per_atom": 21.62, "magnetic_order": "none", "dimensions_of_bonding": 3, "is_polar": false, "nearest_neighbours_Å": {"Zn–S": 2.3, "In–S": 2.44}, "neighbours": {"Zn1": "4 S at 2.35 Å [ZnS₄ tetrahedron, angles 105 to 112°]", "Zn2": "4 S (2 at 2.30 and 2 at 2.40 Å) [ZnS₄ tetrahedron, angles 104 to 122°]", "In": "4 S (2 at 2.44 and 2 at 2.51 Å) [InS₄ tetrahedron, angles 104 to 118°]", "S1": "2 Zn at 2.30 Å and 1 In at 2.44 Å", "S2": "3 Zn (1 at 2.35 and 2 at 2.40 Å) and 1 In at 2.51 Å"}, "shortest_distances_of_other_pairs_Å": {"Zn–Zn": 3.67, "Zn–In": 3.69}, "lowest_mixture_of_other_formulas": [{"formula": "ZnS", "space_group": "F-43m", "share_of_atoms": 0.667, "formation_energy_eV_per_atom": -0.982, "structure_is_from": "the Materials Project"}, {"formula": "In2S3", "space_group": "I4_1/amd", "share_of_atoms": 0.333, "formation_energy_eV_per_atom": -0.767, "structure_is_from": "the Materials Project"}], "energy_above_that_mixture_meV_per_atom": 27}, "measured": ["Measured on Zn5In2S8 (hexagonal): band gap 2.84 eV.", "Measured on Zn5In2S8 (P3m1): band gap 2.88 eV (powder, diffuse reflectance)."], "notes_on_the_results": {"notes": ["Through its 4 S, Zn1 shares corners with 8 Zn (Zn–S–Zn 109°) and 4 In. Through its 4 S, Zn2 shares corners with 6 Zn (Zn–S–Zn 106 to 113°) and 4 In. Through its 4 S, In shares corners with 10 Zn.", "No moments survive from a start with parallel spins.", "The band gap is direct, at Γ."]}, "run_times": {"relaxation_and_ground_state": ["The learned potential PET-MAD, first guess at the structure, which DFT may not use (15 atoms): 18 s on 4 vCPUs (AMD EPYC).", "r²SCAN single point, 2 runs (15 atoms): 19 s (3×3×3 k-mesh, spin-polarised) and 27 s (5×5×5 k-mesh) on 4 vCPUs.", "r²SCAN relaxation (15 atoms, 3×3×3 k-mesh, 3 steps): 15 s on 4 vCPUs (AMD EPYC).", "r²SCAN single point with band energies, 2 runs (15 atoms, 3×3×3 k-mesh): 9 s (bands at 3 k-points) and 25 s (bands at 42 k-points) on 4 vCPUs (AMD EPYC).", "Together these used 7.5 vCPU-minutes."]}}